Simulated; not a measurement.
{"formula": "Rb3HI2", "space_group": "P-3m1", "property": "relaxed structure and formation energy", "method": {"name": "r²SCAN+rVV10", "program": "dft"}, "notes": ["A learned potential took the relaxation's first steps, and DFT finished it. No distortion of lower symmetry was looked for, except any that an order of spins or orbitals brings, so the crystal may be unstable against one.", "The values with spin–orbit coupling rest on a further run, with no atom moved. All the others leave it out.", "The hull is built from a list of measured and predicted phases of these elements, in the same method. Most of those were relaxed by a learned potential and then loosely by DFT, which in a few left the potential's cell as it was.", "A label such as Rb1 counts that element's sites, in the structure's order.", "The formation energy is relative to bcc Rb, H₂ molecules and solid I₂.", "Our list of phases has no other structure of this formula, so none was compared.", "The gap in r²SCAN+rVV10 is typically 20 to 30% too narrow, by our tests."], "values": {"formation_energy_eV_per_atom": -1.195, "energy_above_hull_meV_per_atom": 38, "cohesive_energy_eV_per_atom": 2.48, "band_gap_eV": 3.73, "gap_is_direct": false, "least_direct_gap_eV": 3.95, "density_g_per_cm3": 3.44, "volume_Å3_per_atom": 41.11, "magnetic_order": "none", "formation_energy_with_spin_orbit_eV_per_atom": -1.186, "band_gap_with_spin_orbit_eV": 3.73, "least_direct_gap_with_spin_orbit_eV": 3.91, "dimensions_of_bonding": 3, "is_polar": false, "nearest_neighbours_Å": {"Rb–H": 3.19, "Rb–I": 3.6}, "neighbours": {"Rb1": "6 I at 3.60 Å [RbI₆ octahedron, angles 85 to 95°]", "Rb2": "3 H at 3.19 Å and 3 I at 3.60 Å [RbH₃I₃ octahedron, uneven bonds, angles 85 to 99°]", "H": "6 Rb at 3.19 Å", "I": "6 Rb at 3.60 Å"}, "lowest_mixture_of_other_formulas": [{"formula": "RbI", "space_group": "Fm-3m", "share_of_atoms": 0.667, "formation_energy_eV_per_atom": -1.71, "structure_is_from": "the Materials Project"}, {"formula": "RbH", "space_group": "Fm-3m", "share_of_atoms": 0.333, "formation_energy_eV_per_atom": -0.279, "structure_is_from": "the Materials Project"}], "energy_above_that_mixture_meV_per_atom": 38}, "structure": {"cell": {"a": 4.853, "c": 12.091}, "sites": [["Rb", "1a", 0, 0, 0], ["Rb", "2d", "1/3", "2/3", 0.3743], ["H", "1b", 0, 0, 0.5], ["I", "2d", "1/3", "2/3", 0.8127]], "relaxed_in": "r²SCAN+rVV10", "before_relaxation": {"source": "a calculated one from the Open Quantum Materials Database", "space_group": "P-3m1", "cell": {"a": 4.948, "c": 12.283}, "sites": [["Rb", "1a", 0, 0, 0], ["Rb", "2d", "1/3", "2/3", 0.3721], ["H", "1b", 0, 0, 0.5], ["I", "2d", "1/3", "2/3", 0.8125]]}}, "notes_on_the_results": {"notes": ["No moments survive from a start with parallel spins.", "The band gap is indirect, from H to A. The least direct gap lies at A."], "on_the_method": {"known_error": "On compounds with a large volume per atom in our tests, it missed measured formation enthalpies by 0.06 eV per atom and volumes by 1.7% on average. Its competing phases and elements may have used any of our builds. Put on one zero, their energies agreed within 0.13 meV per atom in nine of ten, but about one magnetic run in fifty ended in another state."}}, "run_times": {"relaxation_and_ground_state": ["The learned potential PET-MAD, first guess at the structure, which DFT may not use (6 atoms): 13 s on 4 vCPUs (AMD EPYC).", "r²SCAN+rVV10 single point, 2 runs (6 atoms): 4 s (36 k-points) and 16 s (50 k-points, spin-polarised) on 4 vCPUs (Intel Xeon).", "r²SCAN+rVV10 relaxation (6 atoms, 50 k-points, 6 steps): 14 s on 4 vCPUs (Intel Xeon).", "r²SCAN+rVV10 relaxation (6 atoms, 192 k-points, 2 steps): 7 s on 16 vCPUs (Intel Xeon).", "r²SCAN+rVV10 single point with band energies, 2 runs (6 atoms, 50 k-points): 6 s (bands at 20 k-points) and 9 s (bands at 53 k-points) on 4 vCPUs (Intel Xeon).", "r²SCAN+rVV10+SOC single point with band energies (6 atoms, 36 k-points, bands at 10 k-points): 3 s on 16 vCPUs (AMD EPYC).", "Together these used 6.8 vCPU-minutes."]}}